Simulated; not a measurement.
{"formula": "CoNi3", "space_group": "Pmmm", "property": "surface energy and work function", "of": {"face": "(0 1 0)", "terminations": ["CoNi, with 2 Ni at 1.76 Å beneath it as cut", "2 Ni, with CoNi at 1.76 Å beneath it as cut"]}, "method": {"name": "r²SCAN on a slab", "program": "dft", "known_error": "In our r²SCAN tests on four faces of Fe and Ni, work functions were 0.25 to 1.0 eV too low, and Fe's mean surface energy matched measurement; other magnets' are untested."}, "notes": ["The slab was started in the crystal's magnetic order, and no other was tried at the face.", "The surface stress is rough: in our test on one face of a metal, it went from 0.8 to 1.9 N/m with the mesh and the thickness.", "The moments are sizes, for each element's outermost atoms, however deep those lie. Each is within a sphere whose radius is about 0.4 of its atom's shortest bond, so a change in that bond at the face changes the value by that alone.", "The cut breaks 33.4 Co–Ni (2.47 Å) and 33.4 Ni–Ni (2.47 Å) bonds per nm², for the two new faces together.", "The slab's two sides differ, so its energy and stress are their means, and any pair of numbers is in the order of the terminations.", "The slab is bare and stoichiometric. A learned potential (PET-OMat) chose its cut and starting positions, from which r²SCAN relaxed it, with its middle held. A reconstruction may have been missed, and no other thickness was tried.", "The remaining notes are on the crystal's structure and ground state.", "r²SCAN puts the magnetic metals Cr, Fe and Co too low in energy beside many of their compounds, so one that has been made can seem unstable, most of all where that element is among its competing phases.", "r²SCAN can give a metal moments that are too large, or that the real one lacks, and can choose the wrong order."], "structure": {"cell": {"a": 2.443, "b": 3.527, "c": 4.899}, "sites": [["Co", "1a", 0, 0, 0], ["Ni", "1c", 0, 0, 0.5], ["Ni", "2t", 0.5, 0.5, 0.2493]], "relaxed_in": "r²SCAN", "starting_structure": "a calculated one from the Alexandria database", "slab": {"atoms": 12, "thickness_A": 10.6, "surface_cell": {"a": 2.44, "b": 4.9, "gamma": 90.0}}}, "values": {"mean_surface_energy_J_per_m2": 2.58, "work_function_eV": [4.78, 4.77], "mean_tensile_surface_stress_averaged_over_directions_N_per_m": 1.7, "outer_atoms_move_out_from_slab_middle_A": [{"Co": -0.03, "Ni": -0.04}, {"Ni": -0.06}], "moment_within_spheres_of_topmost_atoms_μB": [{"Co": 2.13, "Ni": 0.85}, {"Co": 2.02, "Ni": 0.85}], "their_moment_within_spheres_in_the_crystal_μB": [{"Co": 2.02, "Ni": 0.75}, {"Co": 2.02, "Ni": 0.78}]}, "ground_state": {"method": "r²SCAN", "program": "dft", "energy_above_hull_meV_per_atom": 10, "magnetic_order": "ferromagnetic"}, "run_times": {"this_property": ["The learned potential PET-OMat, first guess at the structure, which DFT may not use (4 atoms): 9 s on 4 vCPUs (AMD EPYC).", "The learned potential PET-OMat, screening and relaxations of candidate slabs, 4 runs (at most 96 atoms): from 18 s (1 face) to 85 s (13 faces) on 16 vCPUs (AMD EPYC), summing to 3.0 min.", "r²SCAN relaxation in a fixed cell, 4 runs (spin-polarised, cell with vacuum, 4 steps): from 27 s (12 atoms, 120 k-points) to 62 s (24 atoms, 90 k-points) on 16 vCPUs (AMD EPYC), summing to 3.2 min.", "r²SCAN single point, 8 runs (spin-polarised): from 16 s (4 atoms, 5,152 k-points) to 97 s (24 atoms, 161 k-points, cell with vacuum) on 16 vCPUs (AMD EPYC), summing to 6.7 min.", "Together these used 3.4 vCPU-hours.", "These runs were for 4 cuts of its faces together."]}}